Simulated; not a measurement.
{"formula": "MoAl3", "space_group": "C2/m", "property": "Seebeck coefficient against doping and temperature", "of": {"carriers": "electrons"}, "method": {"name": "Boltzmann equation at a constant relaxation time, on HSE06's bands with spin–orbit coupling, as our own script fitted them to its levels and r²SCAN's", "program": "Our DFT code and BoltzTraP2 26.3.1", "known_error": "In our tests on five undoped semimetals at 300 K, it had the wrong sign in two, and missed the measured coefficients by 8 to 79 μV/K, while it gave another, Fe₂VAl, a false gap of about 1 eV. In our tests on 16 doped crystals with gaps under 1 eV in r²SCAN, it missed 66 measured coefficients by 20 μV/K in the median, and nine in ten by under 70. Our checks add no k-points between the lines that a note describes, so a value can occasionally be off by several times what they show, above all where many bands cross near an edge, as in a supercell."}, "notes": ["In an intermetallic compound of a transition metal, HSE06 can make the gap far too wide.", "The undoped values hang on the gap, and the coefficient above all on the assumption that electrons and holes have the same relaxation time.", "Each mass is that of one parabolic band with as many electrons and the same conductivity or Seebeck coefficient. Those are of the electrons alone, and count the undoped crystal's own among them.", "The values without an axis are for grains of all orientations side by side. In so low a symmetry the axes are the conductivity's principal ones, which are found anew at each doping and temperature.", "While one sign of carrier conducts, the coefficient depends on how the relaxation time changes with energy, and not on its length. The second set of values has scattering in proportion to the density of states, which in doped crystals missed measurements by more, nearly always falling short, and sometimes had the wrong sign.", "Doping only moves the Fermi level in the static crystal's bands, which is crude at 10²¹ per cm³. Phonon drag and polarons are left out, and whether the crystal can be so doped or so heated isn't calculated.", "The remaining notes are on the crystal's structure and ground state.", "A measured crystal that otherwise matches it is reported with a distortion to a lower symmetry, which the calculated one lacks."], "caution": "Some of these results are doubtful; see the notes after them.", "structure": {"cell": {"a": 16.374, "b": 3.585, "c": 8.345, "beta": 102.07}, "sites": [["Mo", "4i", 0.0734, 0, 0.1788], ["Mo", "4i", 0.3048, 0, 0.272], ["Al", "4i", 0.0655, 0, 0.6776], ["Al", "4i", 0.1875, 0, 0.9698], ["Al", "4i", 0.1889, 0, 0.4799], ["Al", "4i", 0.3124, 0, 0.7795], ["Al", "4i", 0.4343, 0, 0.5798], ["Al", "4i", 0.4401, 0, 0.0842]], "relaxed_in": "r²SCAN", "starting_structure": "a measured one from the Crystallography Open Database"}, "values": {"net_doping_per_cm3": [1e+18, 1e+19, 1e+20, 1e+21], "seebeck_coefficient_microvolt_per_K": {"300 K": [-157, -158, -52, null], "600 K": [-101, -127, -105, null], "900 K": [-112, -120, -143, -96]}, "seebeck_coefficient_with_scattering_by_density_of_states_microvolt_per_K": {"300 K": [-182, null, -12, null], "600 K": [-133, -120, -39, null], "900 K": [-108, -104, -62, 22]}, "seebeck_coefficient_by_axis_microvolt_per_K": {"best conducting": {"300 K": [null, null, -51, null], "600 K": [-137, -148, -101, null], "900 K": [-134, -140, -141, -110]}, "second": {"300 K": [-192, -162, -49, null], "600 K": [-143, -151, -101, null], "900 K": [-154, -155, -145, -64]}, "third": {"300 K": [188, -149, -72, null], "600 K": [139, 60, -138, null], "900 K": [60, 35, -142, -116]}}, "conductivity_over_relaxation_time_1e18_per_ohm_m_s": {"300 K": [0.34, 1.2, 8.3, null], "600 K": [1.9, 2.2, 8.1, null], "900 K": [4.4, 4.6, 8.4, 47]}, "conductivity_over_relaxation_time_by_axis_1e18_per_ohm_m_s": {"best conducting": {"300 K": [null, 2.0, 12, null], "600 K": [2.7, 3.3, 12, null], "900 K": [6.0, 6.4, 12, 72]}, "second": {"300 K": [0.4, 1.5, 11, null], "600 K": [2.2, 2.7, 10, null], "900 K": [5.1, 5.4, 10, 47]}, "third": {"300 K": [0.11, 0.2, 2.1, null], "600 K": [0.78, 0.74, 2.2, null], "900 K": [2.0, 2.0, 2.8, 23]}}, "undoped_seebeck_coefficient_microvolt_per_K": {"300 K": -110, "600 K": -97, "900 K": -111}, "undoped_seebeck_coefficient_with_scattering_by_density_of_states_microvolt_per_K": {"300 K": -189, "600 K": -135, "900 K": -108}, "undoped_seebeck_coefficient_by_axis_microvolt_per_K": {"best conducting": {"300 K": null, "600 K": -134, "900 K": -133}, "second": {"300 K": -159, "600 K": -141, "900 K": -154}, "third": {"300 K": 258, "600 K": 146, "900 K": 63}}, "undoped_conductivity_over_relaxation_time_1e18_per_ohm_m_s": {"300 K": 0.29, "600 K": 1.9, "900 K": 4.3}, "undoped_conductivity_over_relaxation_time_by_axis_1e18_per_ohm_m_s": {"best conducting": {"300 K": null, "600 K": 2.6, "900 K": 6.0}, "second": {"300 K": 0.33, "600 K": 2.2, "900 K": 5.0}, "third": {"300 K": 0.13, "600 K": 0.79, "900 K": 2.0}}, "undoped_carriers_of_each_sign_per_cm3": {"300 K": 1.7e+18, "600 K": 1.5e+19, "900 K": 4.4e+19}, "fermi_level_above_the_conduction_band_bottom_eV": {"300 K": [-0.01, 0.05, 0.21, null], "600 K": [0.02, 0.04, 0.19, null], "900 K": [0.06, 0.07, 0.17, 0.49]}, "conductivity_mass_in_electron_masses": {"300 K": [0.22, 0.23, 0.34, null], "600 K": [0.28, 0.28, 0.35, null], "900 K": [0.34, 0.35, 0.38, 0.6]}, "seebeck_mass_in_electron_masses": {"300 K": [0.31, 0.32, 0.38, null], "600 K": [0.34, 0.34, 0.42, null], "900 K": [0.44, 0.44, 0.51, 1.1]}, "highest_power_factor_over_relaxation_time_1e10_W_per_m_K2_s": {"300 K": 7.0, "600 K": 25, "900 K": 44}, "doping_at_that_power_factor_per_cm3": {"300 K": 7e+20, "600 K": 8e+20, "900 K": 1e+21}, "seebeck_coefficient_at_that_power_factor_microvolt_per_K": {"300 K": -42, "600 K": -76, "900 K": -96}, "with_a_coefficient_of_at_least_100_microvolt_per_K": {"highest_power_factor_over_relaxation_time_1e10_W_per_m_K2_s": {"300 K": 3.2, "600 K": 9.2, "900 K": 42}, "doping_at_that_power_factor_per_cm3": {"300 K": 1e+19, "600 K": 1e+20, "900 K": 9e+20}, "seebeck_coefficient_at_that_power_factor_microvolt_per_K": {"300 K": -137, "600 K": -100, "900 K": -100}}, "gap_of_these_bands_eV": 0.08}, "ground_state": {"method": "r²SCAN", "program": "our DFT code", "energy_above_hull_meV_per_atom": 0, "magnetic_order": "none"}, "notes_on_the_results": {"notes": ["The bands are r²SCAN's, corrected by a fit to HSE06's own levels at 51 k-points. Near the edges the fit misses a point that is left out of it by about 9 meV, on average.", "The bands have a gap of 0.08 eV, against an overlap of 0.07 eV in r²SCAN with spin–orbit coupling. A narrow gap or an overlap can change much with the method, and these results with it. HSE06 was made self-consistent on a thin k-mesh, which can widen a narrow gap by about 0.05 eV.", "Within 0.3 eV of their bottom, the conduction bands have minima at the zone-boundary point k = (1, 0, 0) (one valley). Here k is in the reciprocal axes of the conventional cell. Valleys with a barrier of under 15 meV between them count as one. Where two bands cross, the interpolation can make the crossing look like a valley.", "The sums count the calculated bands' states within 1.2 eV of the band edges, with BoltzTraP2's limit on the Fermi function's argument (fd._FD_XMAX) set to 60. For the second set, our script finds the mean squared velocity at each energy in bins of 0.005 meV, on up to eight randomly shifted k-meshes.", "BoltzTraP2 interpolated the bands from 1,366 k-points that symmetry leaves distinct, and misses further points near the edges by about 1 meV. The crystal's lattice planes lie up to 8.2 Å apart, so each k-point near a band edge was put on a line of 16 across the zone, at right angles to those planes. As a check, the sums were repeated with lines of half as many, and with a Fourier series that is smoother from one line to the next, and on a coarser mesh of the interpolated bands, each time with other random shifts. That changes the given tables of Seebeck coefficients and conductivities by 5% or less, with a coefficient's size taken as at least 86 μV/K and at most 500. Any that it changes by over 5%, or doesn't give, is null, as is an axis's coefficient wherever its conductivity is. So is any mass or power factor that rests on one, or itself changes by over 10%, or whose best doping isn't settled.", "If the real crystal has a gap, even HSE06 may leave it too narrow or closed, since the structure was relaxed without one, which can move the bonds that set it.", "The undoped crystal's own electrons and holes change the coefficient by 10 μV/K or more up to 10¹⁸ per cm³ at 300 K, up to 10¹⁹ at 600 K and up to 10²⁰ at 900 K, and the second set's often at heavier doping and lower temperature too. Those values hang on the gap, and on giving electrons and holes the same relaxation time.", "A Seebeck coefficient is also null where the Fermi level would lie over 0.5 eV beyond the gap, which wasn't calculated.", "The highest power factor is sought among the dopings of 10¹⁷ to 10²¹ per cm³ that give the coefficient the carriers' own sign, and leave the Fermi level within 0.5 eV of the gap. At 300, 600 and 900 K it is still rising at one of those limits. At 300, 600 and 900 K its coefficient is under 100 μV/K in size, so the carriers' own conduction of heat would leave a poor thermoelectric.", "The remaining notes are on the crystal's structure and ground state.", "The crystal's relaxation began in space group Cm with 16 atoms in the primitive cell, and ended within 0.03 Å of the higher symmetry of space group C2/m.", "An estimate puts this formula's other structure higher. It rests on a stored DFT result in VASP's r²SCAN, shifted by a fit to the scale of our DFT code's r²SCAN. Only the shift depends on a structure that a learned potential relaxed.", "The ground state's bands, in r²SCAN, touch or overlap only slightly, and that functional can close a real gap."]}, "run_times": {"this_property": ["Our DFT code, r²SCAN+SOC single point with band energies, 15 runs (16 atoms, 240 k-points): from 65 s (bands at 9 k-points) to 6.2 min (bands at 131 k-points) on 16 vCPUs, summing to 46 min.", "Gaussian-process model of a hybrid's correction to the bands, 4 runs: 1 to 2 s each on 4 vCPUs (AMD EPYC), summing to 7 s.", "Our DFT code, HSE06+SOC single point with band energies, 3 runs (16 atoms, 25 k-points, light settings): from 5.5 min (bands at 12 k-points) to 11 min (bands at 18 k-points) on 16 vCPUs, summing to 26 min.", "BoltzTraP2, band interpolation and Boltzmann transport, 4 runs (16 atoms, 10 bands): from 61 s to 2.2 min (both of those: 1,366 irreducible k-points) on 4 vCPUs (Intel Xeon), summing to 6.6 min.", "BoltzTraP2, band interpolation and search for valleys (16 atoms, 10 bands, 328 irreducible k-points): 19 s on 4 vCPUs (Intel Xeon).", "Together these used 20 vCPU-hours."]}}